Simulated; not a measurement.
{"formula": "Sc2SbS", "space_group": "R-3m", "property": "Mössbauer parameters", "of": {"nucleus": "121Sb"}, "method": {"name": "r²SCAN", "program": "dft", "known_error": "In our tests its isomer shifts missed 16 measured ones by 0.5 mm/s on average, and its quadrupole couplings missed 83 measured ones of various elements, three of them Sb's, by 10% in the median."}, "notes": ["The parameters are for atoms at rest. Velocities are for the γ ray of 37.13 keV. The coupling is eQVzz, for the ground level's tabulated quadrupole moment Q of −543 mb (Stone, IAEA, INDC(NDS)-0833, 2021).", "The isomer shift is against InSb, from the density at the nucleus by a straight line that is fitted to the measured shifts of 16 sites. In our tests that line put InSb itself at +0.47 mm/s, and not at zero. How well it ranks similar crystals hasn't been tested.", "Spin–orbit coupling is left out, which can move the gradients at and beside Sb. In our tests it moved some heavy elements' by next to nothing, and Bi's in Bi₂Se₃ by over half."], "caution": "The crystal's structure or ground state is in some doubt; see the notes after the results.", "values": {"sites": {"Sb": {"isomer_shift_mm_per_s": 1.4, "quadrupole_coupling_mm_per_s": 0.81, "Vzz_1e21_V_per_m2": -1.86, "asymmetry": 0, "Vzz_axis": "along c"}}}, "structure": {"cell": {"a": 3.886, "c": 19.546}, "sites": [["Sc", "6c", 0, 0, 0.2403], ["Sb", "3a", 0, 0, 0], ["S", "3b", 0, 0, 0.5]], "relaxed_in": "r²SCAN", "starting_structure": "a calculated one from the Alexandria database"}, "ground_state": {"method": "r²SCAN", "program": "dft", "energy_above_hull_meV_per_atom": 75, "magnetic_order": "none"}, "notes_on_the_results": {"notes": ["By Löwdin's projections, Sb's valence shell holds 1.58 s and 4.05 p electrons, of which the p orbital along the axis of Vzz holds 1.39 electrons, and the two across it 1.33 each on average. These counts move charge from anions to cations, so they compare only between sites with like neighbours, and to about 0.03 electron. In our tests an imbalance of under 0.2 electron followed the gradient poorly. In a few test crystals an s electron was worth about −19 mm/s of shift, and a p electron +1.", "The remaining notes are on the crystal's structure and ground state.", "The crystal lies 75 meV per atom above another structure of this formula, one from OQMD in space group Pnma."]}, "run_times": {"this_property": ["r²SCAN single point with electric field gradients, 2 runs (4 atoms): 8 s (5,324 k-points) and 17 s (13,500 k-points) on 16 vCPUs (AMD EPYC).", "r²SCAN single point (4 atoms, 2,916 k-points): 20 s on 4 vCPUs (AMD EPYC).", "Together these used 8.0 vCPU-minutes."]}}